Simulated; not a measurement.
{"formula": "La7Sn3C2", "space_group": "Cmmm", "property": "optical response and colour of a metal", "method": {"name": "r²SCAN", "program": "dft", "known_error": "In our tests on 21 metals, its reflectance near 633 nm missed the measured one by 4 percentage points in the median, but by 19 to 28 in copper, TiN and AuAl₂, and in an earlier test by 38 in VN."}, "notes": ["The spectrum is that of independent particles, without local fields or spin–orbit coupling. The free electrons' damping isn't calculated, but taken as 0.1 eV. The transitions between bands are smeared by 0.1 eV, and their lifetimes, which would smooth peaks and dips, are left out.", "A reflectance is a flat surface's at normal incidence, and the colour is that of its mirror reflection in daylight. They and ε are means over polarisations. The film is free-standing and has that mean ε, and the sunlight is AM1.5G. The sphere is far smaller than the wavelength, and a value for a range is a mean over photon energy.", "r²SCAN misplaces the f levels of La, so the transitions from or to them are unreliable.", "The lowest plasmon is taken as the first energy at which ε₁ rises through zero with an ε₂ under 2, or under 5 if that zero is sharp. The strongest peak of energy loss can lie far higher. Over 8 eV ε₁ often grazes zero, so the plasmon can be many eV wide, and another zero could have counted. Its energy hasn't been tested against measurement."], "values": {"unscreened_plasma_energy_of_free_electrons_eV": 1.91, "least_unscreened_plasma_energy_over_polarisations_eV": 1.85, "polarisation_of_plasmon_and_onset": "none, as they are those of the mean ε", "lowest_plasmon_eV": 11.93, "interband_onset_eV": null, "reflectance_percent": {"450 nm": 46, "550 nm": 47, "633 nm": 49, "650 nm": 49}, "permittivity_at_633_nm": {"ε1": 5.1, "ε2": 19}, "interband_ε2": {"0.5 eV": 33, "0.75 eV": 25, "1 eV": 18, "1.25 eV": 16, "1.5 eV": 19, "2 eV": 19, "3 eV": 12, "5 eV": 8.4}, "colour_CIELAB": {"L*": 75, "a*": 1, "b*": 2, "C*": 2}, "sunlight_absorbed_by_an_opaque_piece_percent": 52, "daylight_through_a_10_nm_film_percent": 27, "width_of_hyperbolic_range_eV": 0.0, "absorption_of_a_small_sphere_in_water_um2_per_um3": {"400 to 700 nm": 15, "700 to 1350 nm": 5.5}, "mean_interband_ε2_from_800_to_2500_nm": 21}, "structure": {"cell": {"a": 5.263, "b": 26.17, "c": 5.055}, "sites": [["La", "2a", 0, 0, 0], ["La", "4i", 0, 0.2013, 0], ["La", "4i", 0, 0.3966, 0], ["La", "4j", 0, 0.0956, 0.5], ["Sn", "2c", 0.5, 0, 0.5], ["Sn", "4j", 0, 0.3113, 0.5], ["C", "4i", 0, 0.1061, 0]], "relaxed_in": "r²SCAN", "starting_structure": "a calculated one from the Alexandria database"}, "ground_state": {"method": "r²SCAN", "program": "dft", "energy_above_hull_meV_per_atom": 48, "magnetic_order": "none"}, "notes_on_the_results": {"notes": ["The free electrons' plasma energy is 1.91 eV (2.0 along a, 1.9 along b and 1.9 along c). The mean ε₁ first rises through zero at 0.52 eV, but with an ε₂ of 34 that is too damped to count as a plasmon. The lowest zero that is sharp, or has little loss, is the plasmon at 11.93 eV.", "The mean ε₂ of the transitions between bands is already over 1 at 0.3 eV, the lowest energy that is looked at, so no onset is given. A clear window, in which it stays under 1 just above the plasmon, is looked for only where the plasmon lies under 5 eV.", "At 633 nm, depending on the polarisation, it reflects 47% along a, 47% along b and 54% along c, a contrast of 7 points.", "The absorption of a small sphere of it in water has no strong, clear peak between 0.5 and 5 eV, but rises to 63 μm² per μm³ by 5 eV. The sphere's plasmon needs ε₁ near −3.5 and a small ε₂.", "From 2.80 eV to 3.52 eV, ε₁ is negative for one polarisation and positive for another, and that is the widest of several such stretches. But to count as hyperbolic it has to be larger in size than ε₂ in both, and no such range is 0.05 eV wide. Within that stretch it comes nearest at 3.36 eV, where ε is 0.20 + 11i along a, 1.3 + 11i along b and −0.88 + 11i along c."]}, "run_times": {"this_property": ["r²SCAN single point with independent-particle optics (12 atoms, 160 k-points, 40-point k-mesh for the optics, 246 bands, k·p interpolation between the k-points): 2.6 min on 4 vCPUs (AMD EPYC)."]}}